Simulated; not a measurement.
{"formula": "Sr3Mn2O5Cl2", "space_group": "I4/mmm", "property": "magnetocrystalline anisotropy and orbital moments", "method": {"name": "r²SCAN with spin–orbit coupling, by second variation with a local stand-in for r²SCAN's exchange–correlation kernel in the spins' response", "program": "dft", "known_error": "On 20 ferromagnetic metals in our tests, given their measured structures and orders, it had the measured easy direction for 15 and the anisotropy constant within a factor of two for 10, but another order can reverse its sign."}, "notes": ["These values belong to the calculated collinear order, which may well not be the real one, and another order would have others.", "The finest k-mesh has 1,600 points, with 109 empty bands and a smearing of 0.1 eV.", "An element's sites are numbered as they come in the structure.", "The remaining notes are on the crystal's structure and ground state.", "r²SCAN+U can choose the wrong magnetic order, or give one to a crystal that really has none."], "caution": "The crystal's structure or ground state is in some doubt; see the notes after the results.", "values": {"anisotropy_constant_MJ_per_m3": null}, "structure": {"cell": {"a": 3.955, "c": 23.821}, "sites": [["Sr", "2a", 0, 0, 0], ["Sr", "4e", 0, 0, 0.1553], ["Mn", "4e", 0, 0, 0.4195], ["O", "2b", 0, 0, 0.5], ["O", "8g", 0, 0.5, 0.0887], ["Cl", "4e", 0, 0, 0.2963]], "relaxed_in": "r²SCAN+U (U = 1.7 eV on Mn)", "starting_structure": "a guess, made by putting other elements into another crystal's structure, and relaxing or resizing it with learned potentials"}, "ground_state": {"method": "r²SCAN+U", "program": "dft", "energy_above_hull_meV_per_atom": 1, "magnetic_order": "ferromagnetic", "kind_of_order_is_decided_in_this_method": false}, "notes_on_the_results": {"notes": ["None of the figures below is given as a value, since it is an oxide or a halide that comes out as a metal, which is often false and then spoils the anisotropy.", "Spin–orbit coupling is added to the collinear state by second variation. In r²SCAN the spin moments within atomic spheres are Mn 3.32, O1 0.05, O2 0.03 μB. This calculation leaves out the U, so its moments and gap differ from the ground state's. The net spin moment gives μ₀M = 0.50 T.", "The easy axis comes out as c. Spins at right angles to it, along a, cost 0.077 meV per magnetic atom more, so K = 0.133 MJ/m³, to within about 0.009 from the k-points and their smearing.", "Orbital moments within atomic spheres, in second variation, with the spins along c and then along a, and positive where parallel to the atom's spin: Mn −0.015 and −0.011; O1 0.000 and 0.003 μB.", "The remaining notes are on the crystal's structure and ground state.", "The magnetic order is undecided, since the lowest states are too close to rank with confidence.", "The Mn ions lie on a symmetry axis and, by a rough count from the net moment, may have their d level partly filled, and no run started from a Jahn–Teller distortion that alternates from ion to ion. So r²SCAN+U could have missed a gap that needs such a distortion, or an order of the orbitals or charges.", "The crystal comes out as a metal with its U, which suits insulators: a U favours moments, and an order of charges or orbitals that would open a gap can be missed."]}, "run_times": {"this_property": ["r²SCAN single point with force-theorem magnetic anisotropy (12 atoms, 200 k-points, spin-polarised): 1.9 min on 4 vCPUs (Intel Xeon).", "r²SCAN single point with force-theorem magnetic anisotropy (12 atoms, 200 k-points, 1,600-point k-mesh for the non-self-consistent bands, spin-polarised): 84 s on 16 vCPUs (Intel Xeon).", "pymatgen, Ewald sums of magnetic dipoles: 1 s on 4 vCPUs (AMD EPYC).", "Together these used 30 vCPU-minutes."]}}